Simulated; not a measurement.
{"formula": "ThMgHg", "space_group": "P-62m", "property": "plasma frequency and Fermi velocity", "method": {"name": "r²SCAN", "program": "The DFT code and BoltzTraP2 26.3.1", "known_error": "In our tests on 28 metals, its plasma frequencies missed the measured ones by 13% in the median and were mostly too high, most of all in the magnets Fe and FeSn, at 1.7 and 2.6 times the measured."}, "notes": ["BoltzTraP2 interpolated the bands from 209 irreducible k-points. The sums over the Fermi surface are at 300 K, without spin–orbit coupling. The plasma frequency is Drude's, unscreened. All electrons are taken to have one mean free path λ, which isn't calculated. Correlations that make electrons heavier are left out."], "caution": "Some of these results are doubtful; see the notes after them.", "values": {"plasma_frequency_eV": 1.26, "rms_fermi_velocity_1e5_m_per_s": 2.9, "resistivity_times_mean_free_path_1e-16_ohm_m2": 96.5, "lowest_plasma_frequency_eV": 1.19, "highest_plasma_frequency_eV": 1.38, "resistivity_times_mean_free_path_along_best_axis_1e-16_ohm_m2": 80.7, "resistivity_times_mean_free_path_along_worst_axis_1e-16_ohm_m2": 107}, "structure": {"cell": {"a": 7.552, "c": 4.691}, "sites": [["Th", "3f", 0.4242, 0, 0], ["Mg", "3g", 0.7599, 0, 0.5], ["Hg", "1a", 0, 0, 0], ["Hg", "2d", "1/3", "2/3", 0.5]], "relaxed_in": "r²SCAN", "starting_structure": "a calculated one from the Open Quantum Materials Database"}, "ground_state": {"method": "r²SCAN", "program": "dft", "energy_above_hull_meV_per_atom": 0, "magnetic_order": "none"}, "notes_on_the_results": {"notes": ["The plasma frequency is 1.19 eV in the ab plane and 1.38 along c, with a root mean square of 1.26. On their own k-mesh, these sums have 0.19 states per eV and atom at the Fermi level.", "The resistivity times λ is 107 × 10⁻¹⁶ Ω m² in the ab plane and 80.7 along c, with a harmonic mean of 96.5.", "In this method it has few carriers, whose number rests on a slight overlap of the bands, so these figures are only rough."]}, "run_times": {"this_property": ["r²SCAN single point with band energies (9 atoms, 243 k-points, bands at 42 k-points): 55 s on 4 vCPUs (Intel Xeon).", "r²SCAN single point with band energies, 4 runs (9 atoms, 243 k-points): from 11 s (bands at 209 k-points) to 37 s (bands at 320 k-points) on 16 vCPUs, summing to 1.7 min.", "BoltzTraP2, band interpolation and Boltzmann transport, 3 runs (9 atoms, 6 bands): from 3 s (96 irreducible k-points) to 4 s (209 irreducible k-points) on 4 vCPUs (AMD EPYC), summing to 11 s.", "Together these used 32 vCPU-minutes."]}}